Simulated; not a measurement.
{"formula": "VWMo2", "space_group": "P4/mmm", "property": "Bader charges", "method": {"name": "r²SCAN, with Bader's analysis of the density", "program": "our DFT code", "known_error": "In our tests on over 100 crystals, our DFT code's and VASP's mean charges of an element differed by 0.01 e in the median, and by about 0.3 e at most, in perchlorates, where our DFT code's match a calculation with all the electrons."}, "notes": ["A Bader charge is not an oxidation state: in a salt it's usually smaller, and in an alloy it also counts how the atoms share the space.", "Our own script averages the atoms' charges, and gives any maximum of the density on a bond between two like atoms of a non-metal or metalloid to those atoms.", "Electrons between the atoms, as in an electride, count as an atom's unless the density has a maximum there.", "The values leave out spin–orbit coupling."], "structure": {"cell": {"a": 3.113, "c": 6.219}, "sites": [["V", "1a", 0, 0, 0], ["W", "1b", 0, 0, 0.5], ["Mo", "2h", 0.5, 0.5, 0.2447]], "relaxed_in": "r²SCAN", "starting_structure": "a calculated one from the Open Quantum Materials Database"}, "values": {"mean_charges_e": {"V": 0.7, "W": -0.14, "Mo": -0.28}, "mean_basin_volumes_Å3": {"V": 10.8, "W": 16.5, "Mo": 16.5}}, "ground_state": {"method": "r²SCAN", "program": "our DFT code", "energy_above_hull_meV_per_atom": 9, "magnetic_order": "none"}, "notes_on_the_results": {"notes": ["The remaining notes are on the crystal's structure and ground state.", "The crystal lies 9 meV per atom above another structure of this formula, one from OQMD in space group Fm-3m."]}, "run_times": {"this_property": ["Our DFT code, r²SCAN single point with Bader charges (4 atoms, 3,388 k-points): 27 s on 4 vCPUs (AMD EPYC)."]}}